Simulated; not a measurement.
{"molecule": "ZrF4(thf)", "what": "The cross section and rate for the ionisation of tetrafluoro(tetrahydrofuran)zirconium by electrons, with its polarisability, in the gas", "formula": "C4H8F4OZr", "ligands": {"thf": "tetrahydrofuran"}, "about": "Each species is calculated as one molecule in vacuum, in its lowest form found. Molecules are chosen to fill series, and some have never been made.", "series": ["The ions of MF4(thf), in the gas", "The ions of ZrF4L (L neutral), in the gas"], "method": {"structure": "The lowest form found of the neutral, a singlet, from starts that the learned potential OrbMol-v2 proposed. It was relaxed in ωB97X-D3(BJ), in PySCF.", "cross_section": "The binary-encounter-Bethe (BEB) model of Kim and Rudd (Phys. Rev. A 50, 3954), a formula with no fitted constant, on the binding and kinetic energies of Hartree–Fock orbitals from PySCF 2.15.1. Those are in def2-TZVP. The level with the largest share (97%) of the orbital that ωB97X-D3(BJ)'s ion lacks is moved to ωB97M-V's vertical ionisation energy, as is any that lies above that, and the others keep Hartree–Fock's energies, which are often too deep. The rates depend strongly on those levels, so they're rougher than the peak. It's the total over all the ions that a collision gives, but leaves out excitation followed by autoionisation. Orbitals of like energies are listed together. Atoms beyond Ne have that basis uncontracted, and SBKJC core potentials, after Huo and Kim (Chem. Phys. Lett. 319, 576). Ionisation from those cores is left out.", "on_G₀W₀'s_levels": "The same sum, on ωB97X-D3(BJ)'s orbitals in that basis, with their binding energies from PySCF's G₀W₀ (density-fitted, by analytic continuation), and with no level moved. Each estimates a band of the photoelectron spectrum, without spin–orbit coupling, though beyond about 20 eV a real band often breaks up into satellites. Levels that DFT puts deeper than 40 eV only keep DFT's energies, and are marked so. A level's make-up is Löwdin's, in the free atoms' orbitals.", "dipole_and_polarisability": "ωB97M-V without its VV10 term, in PySCF, with all electrons in x2c-TZVPPall and diffuse functions. The polarisability is the electronic part alone, from the dipole in small static fields."}, "checks_against_measurements": ["On 1 measured peak cross section of a transition metal's compound, BEB on Hartree–Fock's levels is off by 0.30 Å² (2.0%), but that is too few to judge. BEB on G₀W₀'s levels is off by 9.7%.", "The rates, and the cross sections away from the peak, aren't checked.", "On 23 measured first photoelectron bands of transition metals' compounds (mostly closed shells), G₀W₀ is off by a mean of 0.25 eV (2.6%) and at most 0.7 eV, which passes the limit of 5% that was set beforehand. Their deeper levels aren't checked.", "On 16 measured polarisabilities (of hydrides, halides, three metallocenes and OsO4), ωB97M-V is off by a mean of 0.31 Å³ (3.6%), which passes the limit of 6% that was set beforehand, as do its trends. It had no case like this one, so this counts as unchecked."], "vertical_ionisation_energy_eV": {"ωB97M-V": 11.1, "PBE0-D3(BJ)": 10.88, "r²SCAN-D4": 10.58, "B2GP-PLYP-D3(BJ)": 11.23}, "Hartree–Fock_orbitals_[binding_eV,kinetic_eV,electrons]": [[13.0, 50.4, 2, "moved to the ionisation energy"], [13.9, 30.6, 2], [14.1, 37.9, 2], [14.5, 36.5, 2], [15.2, 53.1, 2], [16.3, 79.5, 6], [16.4, 61.0, 2], [16.6, 78.5, 6], [17.0, 59.1, 2], [17.2, 48.2, 2], [17.2, 66.7, 2], [17.6, 70.5, 4], [17.9, 64.2, 2], [17.9, 77.6, 4], [19.9, 33.8, 2], [20.1, 37.9, 2], [23.2, 39.4, 4], [28.2, 40.0, 2], [30.0, 40.5, 2], [38.8, 70.6, 2], [39.6, 88.3, 6], [41.6, 105.6, 2], [44.9, 59.0, 6], [70.6, 27.8, 2], [307.2, 436.0, 8], [561.2, 794.4, 2], [714.3, 1013.4, 8]], "BEB_cross_section_Å²": {"12 eV": 0.0685, "15 eV": 0.441, "20 eV": 2.8, "30 eV": 8.25, "50 eV": 14.0, "70 eV": 16.2, "100 eV": 17.0, "200 eV": 14.9, "500 eV": 9.52, "1000 eV": 5.97}, "its_peak": {"eV": 101, "Å²": 17.0}, "BEB_rate_coefficient_for_Maxwellian_electrons_m³_per_s": {"kT = 2 eV": {"value": 8.4e-17, "with_the_methods'_highest_and_lowest_ionisation_energies": [8.1e-17, 1e-16]}, "kT = 3 eV": {"value": 1.1e-15, "with_the_methods'_highest_and_lowest_ionisation_energies": [1.1e-15, 1.2e-15]}, "kT = 5 eV": {"value": 1.1e-14, "with_the_methods'_highest_and_lowest_ionisation_energies": [1.1e-14, 1.1e-14]}, "kT = 10 eV": {"value": 7.8e-14, "with_the_methods'_highest_and_lowest_ionisation_energies": [7.8e-14, 8e-14]}}, "on_G₀W₀'s_levels": {"G₀W₀_levels_[binding_eV,kinetic_eV,electrons,make-up]": [[11.6, 55.7, 2, "57% O 2p, 23% H 1s"], [13.2, 31.7, 2, "52% C 2p, 45% H 1s"], [13.2, 47.2, 2, "65% C 2p"], [13.6, 55.6, 2, "46% C 2p, 36% F 2p"], [13.8, 70.3, 4, "62% F 2p, 22% C 2p"], [14.1, 82.4, 4, "90% F 2p"], [14.3, 81.5, 6, "92% F 2p"], [15.0, 70.5, 6, "71% F 2p"], [15.4, 74.9, 2, "76% F 2p"], [15.5, 66.1, 6, "61% F 2p"], [16.0, 30.6, 2, "61% C 2p, 28% H 1s"], [16.3, 43.2, 2, "40% C 2p, 29% O 2p"], [18.2, 31.7, 2, "54% C 2p, 20% O 2p"], [18.2, 35.6, 2, "44% C 2p, 27% O 2p"], [20.9, 39.1, 2, "31% C 2p, 29% C 2s"], [20.9, 41.8, 2, "32% C 2s, 27% C 2p"], [24.9, 41.4, 2, "52% C 2s, 20% H 1s"], [26.1, 42.1, 2, "53% C 2s"], [33.8, 85.0, 4, "40% F 2s, 29% O 2s"], [34.6, 102.3, 4, "78% F 2s"], [35.6, 106.6, 2, "89% F 2s"], [39.7, 46.9, 6, "81% Zr 4p"], [62.0, 27.8, 2, "98% Zr 4s", "DFT's"], [281.1, 435.5, 8, "99% C 1s", "DFT's"], [524.7, 793.8, 2, "100% O 1s", "DFT's"], [672.8, 1012.9, 8, "100% F 1s", "DFT's"]], "BEB_cross_section_Å²": {"12 eV": 0.0285, "15 eV": 0.731, "20 eV": 4.42, "30 eV": 10.8, "50 eV": 17.1, "70 eV": 19.4, "100 eV": 20.1, "200 eV": 17.3, "500 eV": 10.9, "1000 eV": 6.81}, "its_peak": {"eV": 96, "Å²": 20.1}, "BEB_rate_coefficient_for_Maxwellian_electrons_m³_per_s": {"kT = 2 eV": 1.2e-16, "kT = 3 eV": 1.6e-15, "kT = 5 eV": 1.5e-14, "kT = 10 eV": 1e-13}, "agreement": "Its first level, at 11.55 eV, is 4% above ωB97M-V's vertical ionisation energy. Its peak is 18% above that on Hartree–Fock's levels, and its rate at kT = 3 eV is 52% above theirs."}, "in_ωB97M-V": {"dipole_moment_D": 6.6, "mean_polarisability_Å³": 12.8}, "atoms_in_ωB97X-D3(BJ)_Å": "Zr 0.000 0.000 0.000; F 0.940 -1.142 -1.229; F -0.597 1.753 -0.526; F -1.692 -0.896 0.027; F 0.513 -0.197 1.844; C 4.213 1.315 0.755; C 3.684 2.696 0.356; C 2.180 2.473 0.370; O 2.018 1.111 -0.103; C 3.261 0.369 0.030; H 4.133 1.176 1.845; H 5.260 1.147 0.465; H 3.992 3.495 1.045; H 4.020 2.965 -0.658; H 1.764 2.539 1.390; H 1.605 3.124 -0.299; H 3.056 -0.558 0.585; H 3.598 0.111 -0.985", "run_times": ["ωB97X-D3(BJ) relaxations of a neutral species, with its vibrations, and its single points in four functionals and with spin–orbit coupling, and its ions at that structure, its Hartree–Fock orbitals and its dipole in small fields, in PySCF (18 atoms): 1,126 s on 8 vCPUs (AMD EPYC).", "ωB97X-D3(BJ) single points of a neutral and its cation, with the neutral's Hartree–Fock orbitals and G0W0 levels, in PySCF (18 atoms): 264 s on 8 vCPUs (AMD EPYC)."]}